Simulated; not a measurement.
{"formula": "La3NiRh2Sn3", "space_group": "P-62m", "property": "relaxed structure and formation energy", "method": {"name": "r²SCAN", "program": "dft", "known_error": "On alloys and other crystals with few anions or none in our tests, it missed measured formation enthalpies by 0.05 eV per atom and volumes by 1.5% on average. Its competing phases and elements may have used any of our builds. Put on one zero, their energies agreed within 0.13 meV per atom in nine of ten, but about one magnetic run in fifty ended in another state."}, "notes": ["A learned potential took the relaxation's first steps, and DFT finished it. No distortion of lower symmetry was looked for, except any that an order of spins or orbitals brings, so the crystal may be unstable against one.", "The values with spin–orbit coupling rest on a further run, with no atom moved. All the others leave it out.", "The hull is built from a list of measured and predicted phases of these elements, in the same method. Most of those were relaxed by a learned potential and then loosely by DFT, which in a few left the potential's cell as it was.", "In our tests the cohesive energies of 22 transition metals missed by 0.4 eV per atom on average, and a compound carries its elements' errors in proportion.", "The states at the Fermi level are averaged over about 0.1 eV.", "The formation energy is relative to double hcp La, ferromagnetic fcc Ni, fcc Rh and grey Sn.", "Our list of phases has no other structure of this formula, so none was compared.", "r²SCAN puts grey tin, the reference for Sn, about 0.1 eV per atom too far below white tin, the metal (against the real difference in Mehl et al., arXiv:2010.07168). So a metal's formation energy can be about 0.1 eV too high for each Sn atom, as our fit to measured intermetallics also finds, with a wide scatter. That changes its energy above the hull only where elemental Sn is a competing phase."], "values": {"formation_energy_eV_per_atom": -0.849, "energy_above_hull_meV_per_atom": 0, "cohesive_energy_eV_per_atom": 4.97, "band_gap_eV": 0.0, "states_at_fermi_level_per_eV_per_atom": 0.51, "unenhanced_sommerfeld_coefficient_mJ_per_K2_per_mol_of_atoms": 1.2, "density_g_per_cm3": 8.45, "volume_Å3_per_atom": 22.64, "magnetic_order": "none", "formation_energy_with_spin_orbit_eV_per_atom": -0.848, "band_gap_with_spin_orbit_eV": 0.0, "states_at_fermi_level_with_spin_orbit_per_eV_per_atom": 0.51, "dimensions_of_bonding": 3, "is_polar": false, "nearest_neighbours_Å": {"Ni–Sn": 2.75, "Rh–Sn": 2.93, "La–Rh": 3.07}, "neighbours": {"La": "4 Rh at 3.07 Å, 1 Ni at 3.15 Å, 6 Sn (2 at 3.31 and 4 at 3.43 Å) and 4 La at 3.93 Å", "Ni": "6 Sn at 2.75 Å and 3 La at 3.15 Å", "Rh": "3 Sn at 2.93 Å and 6 La at 3.07 Å", "Sn": "2 Ni at 2.75 Å, 2 Rh at 2.93 Å, 2 Sn at 3.14 Å and 6 La (2 at 3.31 and 4 at 3.43 Å)"}, "lowest_mixture_of_other_formulas": [{"formula": "LaRhSn", "space_group": "P-62m", "share_of_atoms": 0.667, "formation_energy_eV_per_atom": -0.937, "structure_is_from": "the Materials Project"}, {"formula": "La4Ni2Sn5", "space_group": "C2/m", "share_of_atoms": 0.213, "formation_energy_eV_per_atom": -0.776, "structure_is_by_analogy": true}, {"formula": "LaNi5", "space_group": "P6/mmm", "share_of_atoms": 0.087, "formation_energy_eV_per_atom": -0.235, "structure_is_from": "the Materials Project"}, {"formula": "La4Sn3", "space_group": "I-43d", "share_of_atoms": 0.034, "formation_energy_eV_per_atom": -0.931, "structure_is_by_analogy": true}], "energy_above_that_mixture_meV_per_atom": -8}, "structure": {"cell": {"a": 7.55, "c": 4.128}, "sites": [["La", "3f", 0.4176, 0, 0], ["Ni", "1a", 0, 0, 0], ["Rh", "2d", "1/3", "2/3", 0.5], ["Sn", "3g", 0.76, 0, 0.5]], "relaxed_in": "r²SCAN", "before_relaxation": {"source": "a calculated one from the Open Quantum Materials Database", "space_group": "P-62m", "cell": {"a": 7.564, "c": 4.156}, "sites": [["La", "3f", 0.4152, 0, 0], ["Ni", "1a", 0, 0, 0], ["Rh", "2d", "1/3", "2/3", 0.5], ["Sn", "3g", 0.7575, 0, 0.5]]}}, "notes_on_the_results": {"notes": ["The relaxed crystal is itself among the listed phases, one from OQMD.", "No lower state came from starting with parallel spins."]}, "run_times": {"relaxation_and_ground_state": ["The learned potential PET-OMat, first guess at the structure, which DFT may not use (9 atoms): 9 s on 4 vCPUs (AMD EPYC).", "r²SCAN single point, 5 runs (9 atoms): from 8 s (225 k-points, light settings) to 19 s (588 k-points) on 4 vCPUs (Intel Xeon), summing to 71 s.", "r²SCAN relaxation (9 atoms, 225 k-points, 5 steps): 19 s on 4 vCPUs (Intel Xeon).", "r²SCAN single point with band energies (9 atoms, 270 k-points, bands at 120 k-points): 11 s on 16 vCPUs (AMD EPYC).", "r²SCAN single point with density of states (9 atoms, 112 k-points, 896-point k-mesh for the density of states): 16 s on 4 vCPUs (Intel Xeon).", "r²SCAN+SOC single point with density of states (9 atoms, 112 k-points, 896-point k-mesh for the density of states): 36 s on 16 vCPUs (Intel Xeon).", "Together these used 20 vCPU-minutes."]}}